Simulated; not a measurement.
{"formula": "AgNi2CoF8", "space_group": "Cmmm", "property": "magnetocrystalline anisotropy and orbital moments", "method": {"name": "r²SCAN with spin–orbit coupling, by second variation with a local stand-in for r²SCAN's exchange–correlation kernel in the spins' response", "program": "dft", "known_error": "On insulators with first-row d³ or high-spin d⁵ ions in our tests, it missed the measured anisotropy by up to 0.35 meV per magnetic atom."}, "notes": ["The finest k-mesh has 2,048 points, with 88 empty bands and a smearing of 0.1 eV.", "An element's sites are numbered as they come in the structure.", "The remaining notes are on the crystal's structure and ground state.", "r²SCAN+U can choose the wrong magnetic order, or give one to a crystal that really has none."], "caution": "Some of these results are doubtful; see the notes after them.", "structure": {"cell": {"a": 6.67, "b": 6.694, "c": 6.491}, "sites": [["Ag", "2a", 0, 0, 0], ["Ni", "4l", 0, 0.5, 0.2586], ["Co", "2d", 0, 0, 0.5], ["F", "4g", 0.3169, 0, 0], ["F", "4h", 0.3048, 0, 0.5], ["F", "8n", 0, 0.2067, 0.2769]], "relaxed_in": "r²SCAN+U (U = 2.4 eV on Ni and 2.3 eV on Co)", "starting_structure": "a calculated one from the Alexandria database"}, "values": {"anisotropy_constant_MJ_per_m3": null}, "ground_state": {"method": "r²SCAN+U", "program": "dft", "energy_above_hull_meV_per_atom": 36, "magnetic_order": "ferrimagnetic"}, "notes_on_the_results": {"notes": ["None of the figures below is given as a value, since r²SCAN loses the gap that the crystal has in its ground state.", "Spin–orbit coupling is added to the collinear state by second variation. In r²SCAN the spin moments within atomic spheres are Ag −0.40, Ni 1.68, Co −2.78, F3 −0.04 μB. This calculation leaves out the U, so its moments and gap differ from the ground state's. The magnetic atoms are taken to be those of Ag, Ni and Co.", "The easiest direction comes out as a. Spins along b cost 0.044 meV per magnetic atom more, and along c, the hardest, 0.195. The barrier between the first two is K = 0.194 MJ/m³, to within about 0.048 from the k-points and their smearing.", "Orbital moments within atomic spheres, in second variation, with the spins along a and then along b, and positive where parallel to the atom's spin: Ag 0.009 and 0.127; Ni 0.086 and 0.085; Co 0.090 and 0.083 μB.", "In the calculated order, spins are parallel out to 3.36 Å, and opposed in all of the Co–Ni pairs at 3.69 Å and in all of the Ag–Ni pairs at 3.74 Å. The real crystal's pattern can be another.", "The remaining notes are on the crystal's structure and ground state.", "The crystal has moments on Ag, which has no U, and in our tests on such compounds so narrow a gap in r²SCAN+U was typically a seventh of HSE06's."]}, "run_times": {"this_property": ["r²SCAN single point with force-theorem magnetic anisotropy, 2 runs (12 atoms, 256 k-points, spin-polarised): 28 s and 89 s (2,048-point k-mesh for the non-self-consistent bands) on 16 vCPUs (AMD EPYC).", "pymatgen, Ewald sums of magnetic dipoles: 1 s on 4 vCPUs (Intel Xeon).", "Together these used 31 vCPU-minutes."]}}